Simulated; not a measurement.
{"formula": "BaAuO2", "space_group": "C2/m", "property": "spin–orbit splittings at the band edges", "method": {"name": "r²SCAN with spin–orbit coupling", "program": "dft", "known_error": "In our tests on 11 semiconductors with no atom heavier than tellurium, r²SCAN's split-off energies were typically 5% under the measured ones (in Carrier and Wei, arXiv:cond-mat/0403409), while its gaps are usually too narrow, and its spin splittings have had only one test against measurement (Sakano et al., arXiv:1205.3005)."}, "notes": ["The bands, and so the gap, were made self-consistent with spin–orbit coupling, with no atom moved.", "The crystal has an inversion, which with time reversal keeps every level twofold, so no band's spins are split.", "Coordinates of k are in the reciprocal axes of the conventional cell.", "The remaining notes are on the crystal's structure and ground state.", "In our tests on compounds of Rh, Ir, Pd, Pt or Au with oxygen or a halogen, the gap in r²SCAN was typically 30 to 50% narrower than HSE06's, which may itself be too wide."], "values": {"r²SCAN_gap_without_the_coupling_eV": 1.58, "r²SCAN_gap_with_the_coupling_eV": 1.6, "valence_top_at": "zone-boundary point k = (0, 0, 0.5)", "conduction_bottom_at": "near k = (0.4, 0.54, −0.47)", "valence_spin_splitting_meV": 0, "valence_spin_splitting_coefficient_α_eV_Å": 0, "conduction_spin_splitting_meV": 0, "conduction_spin_splitting_coefficient_α_eV_Å": 0}, "structure": {"cell": {"a": 7.334, "b": 10.18, "c": 3.869, "beta": 90.19}, "sites": [["Ba", "4e", 0.25, 0.25, 0], ["Au", "2c", 0, 0, 0.5], ["Au", "2d", 0, 0.5, 0.5], ["O", "4h", 0, 0.1982, 0.5], ["O", "4i", 0.252, 0, 0.7263]], "relaxed_in": "r²SCAN", "starting_structure": "a calculated one from the Materials Project"}, "ground_state": {"method": "r²SCAN", "program": "dft", "energy_above_hull_meV_per_atom": 54, "magnetic_order": "none"}, "notes_on_the_results": {"notes": ["Without the coupling, neither edge is a threefold level that lies clear of the other bands, so no split-off energy is given."]}, "run_times": {"this_property": ["r²SCAN+SOC single point with band energies (8 atoms, 54 k-points, with a search for the band edges over many further k-points): 10 s on 16 vCPUs (AMD EPYC)."]}}